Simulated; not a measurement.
{"formula": "LiAlSn", "space_group": "F-43m", "property": "spin–orbit splittings at the band edges", "method": {"name": "r²SCAN with spin–orbit coupling", "program": "dft", "known_error": "In our tests on 11 semiconductors with no atom heavier than tellurium, r²SCAN's split-off energies were typically 5% under the measured ones (in Carrier and Wei, arXiv:cond-mat/0403409), while its gaps are usually too narrow, and its spin splittings have had only one test against measurement (Sakano et al., arXiv:1205.3005)."}, "notes": ["The bands, and so the gap, were made self-consistent with spin–orbit coupling, with no atom moved.", "Coordinates of k are in the reciprocal axes of the conventional cell.", "The remaining notes are on the crystal's structure and ground state.", "With spin–orbit coupling a gap in r²SCAN is usually too narrow, so it needn't be nearer the real one than the gap without."], "caution": "The crystal's structure or ground state is in some doubt; see the notes after the results.", "values": {"r²SCAN_gap_without_the_coupling_eV": 0.31, "r²SCAN_gap_with_the_coupling_eV": 0.16, "valence_top_at": "Γ", "conduction_bottom_at": "near k = (0.89, 0, 0)", "valence_split_off_energy_eV": 0.47, "valence_spin_splitting_meV": 0, "conduction_spin_splitting_meV": 0}, "structure": {"cell": {"a": 6.403}, "sites": [["Li", "4a", 0, 0, 0], ["Al", "4c", 0.25, 0.25, 0.25], ["Sn", "4b", 0.5, 0.5, 0.5]], "relaxed_in": "r²SCAN", "starting_structure": "a calculated one from the Alexandria database"}, "ground_state": {"method": "r²SCAN", "program": "dft", "energy_above_hull_meV_per_atom": 32, "magnetic_order": "none"}, "notes_on_the_results": {"notes": ["Without the coupling, the valence edge at Γ is a threefold level. With it, the edge there is fourfold, counting spins, and a twofold level lies 466 meV lower, which is the split-off energy.", "Without the coupling, the conduction edge isn't a threefold level that lies clear of the other bands, so it gets no split-off energy.", "Spins at the valence edge: the band's two branches lie within 1 meV of each other. At Γ the level is fourfold, or nearly, so no one linear coefficient describes it.", "Spins at the conduction edge: the band's two branches lie within 1 meV of each other. The edge lies 0.109 Å⁻¹ from X, where time reversal makes them meet, and 7.0 meV lower than the band there. That is more than the splitting, so the edge has been moved by something else, and no linear coefficient describes it.", "The remaining notes are on the crystal's structure and ground state.", "The crystal lies 32 meV per atom above another structure of this formula, one built by analogy with a form of LiAlGe, in space group F-43m too but with its atoms arranged differently.", "In r²SCAN, a gap as narrow as this crystal's is often half the real one, or less."]}, "run_times": {"this_property": ["r²SCAN+SOC single point with band energies (3 atoms, 6×6×6 k-mesh, with a search for the band edges over many further k-points): 9 s on 4 vCPUs (Intel Xeon)."]}}